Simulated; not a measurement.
{"formula": "MnCO3", "space_group": "R-3c", "property": "the elastic constants, and the bulk, shear and Young's moduli", "method": {"name": "small strains, starting from the crystal as relaxed in MS2", "program": "VASP 6.6.1", "run_in": "MS2", "as_run": ["VASP strained the relaxed crystal, in MS2."], "in_general": "The cell is strained slightly along each independent direction, its atoms are relaxed, and the elastic constants are read from the stresses, in the ground state's own method and magnetic order. The moduli are Hill's means for a dense polycrystal at 0 K. They say how a perfect crystal gives at first, and nothing of when it yields or breaks. Our DFT code, VASP or ABINIT gives the forces and stresses, and our own scripts fit the constants to them. Outside our DFT code they also relax the atoms, and they correct VASP's stress for its cutoff."}, "notes": ["VASP strained the relaxed crystal, in MS2."], "caution": "Some of these results are doubtful; see the notes after them.", "structure": {"cell": {"a": 4.768, "c": 15.616}, "sites": [["Mn", "6b", 0, 0, 0], ["C", "6a", 0, 0, 0.25], ["O", "18e", 0.27, 0, 0.25]], "relaxed_in": "MS2", "starting_structure": "a measured one from the Crystallography Open Database"}, "values": {"bulk_modulus_in_GPa": null, "shear_modulus_in_GPa": null, "Young's_modulus_in_GPa": null}, "notes_on_the_results": {"notes": ["Stiffness: no reliable result. A strained cell lies 0.3 meV per atom lower than it would if its stress were linear in the strain, so the stresses give no reliable elastic constants. That can happen where a strain lets an open shell's orbitals or spins settle into another state, or where the crystal is near an instability.", "A linear fit to the stresses all the same gives, in GPa, C₁₁ = 217, C₁₂ = 94.6, C₁₃ = 74.0, C₃₃ = 123, C₄₄ = 41.2, C₁₄ = 16.8 (atoms relaxed under strains of about 1%, x along a and y in the plane of a and b). Hill's mean of those gives a bulk modulus of 110 GPa and a shear modulus of 46.2 GPa. These numbers may be far off, and don't count as results."]}, "run_times": {"this_calculation": ["The learned potential PET-OMat, finite-difference Hessian to precondition DFT's relaxation, 5 runs (10 atoms): 10 to 13 s each on 4 vCPUs (AMD EPYC), summing to 58 s.", "VASP, MS2 relaxation in a fixed cell for the elastic constants, 5 runs (10 atoms, 196 k-points, spin-polarised): from 4.7 min (2 steps) to 14 min (4 steps) on 16 vCPUs (AMD EPYC), summing to 47 min.", "Together these used 13 vCPU-hours."]}}